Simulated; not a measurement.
{"formula": "NbCr3Ga2C2", "space_group": "P3m1", "property": "orbital make-up of the electronic states", "method": {"name": "r²SCAN, with Löwdin's projections of the states", "program": "our DFT code", "known_error": "In our tests on 61 crystals, our DFT code and VASP agreed within 0.05 eV on a centre and 1 point on a share nine times in ten, but another choice of orbitals often changes a share by 10 to 60% of itself, and typically moves a centre by 0.1 eV, or by 0.3 for an early metal's d and 0.7 for a metal's p."}, "notes": ["Our DFT code projects the states on free atoms' orbitals, made orthogonal by Löwdin's method, and our own script averages over energy, so counts and shares are approximate.", "A shell's centre is the mean energy of the middle 80% of its filled states, over all its element's atoms, and its marks are the means around their 10% and 90% points. Its count includes its share of the bonds, so a formally empty shell has one too.", "Energies are from the Fermi level, and states are counted down to −17 eV. A shell may have gaps between its marks, so its centre is a mean and needn't be a level. Weight in a distant band can pull a mark far out, and the centre too.", "Densities of states are of both spins, and are converged to about 5%, except beside narrow peaks and in dips. Those at the Fermi level are averaged over about 0.1 eV, so beside a steep edge they take in its tail.", "The rest of the states lies in shells that aren't named, such as most elements' outer s, or in no orbital, as between the atoms. Most metals' empty p shells aren't projected on, so their neighbours' counts and shares take in part of that weight.", "The remaining notes are on the crystal's structure and ground state.", "r²SCAN puts the magnetic metals Cr, Fe and Co too low in energy beside many of their compounds, so one that has been made can seem unstable, most of all where that element is among its competing phases.", "r²SCAN can give a metal moments that are too large, or that the real one lacks, and can choose the wrong order."], "caution": "The crystal's structure or ground state is in some doubt; see the notes after the results.", "values": {"filled_shells": {"Nb 4d": {"electrons_per_atom": 4.1, "centre_eV": -3.1, "lower_mark_eV": null, "upper_mark_eV": -0.6}, "Cr 3d": {"electrons_per_atom": 5.0, "centre_eV": -2.55, "lower_mark_eV": -6.1, "upper_mark_eV": -0.6}, "Ga 4s": {"electrons_per_atom": 1.2, "centre_eV": -6.32, "lower_mark_eV": -9.2, "upper_mark_eV": -2.8}, "Ga 4p": {"electrons_per_atom": 2.2, "centre_eV": -3.22, "lower_mark_eV": null, "upper_mark_eV": -1.0}, "C 2p": {"electrons_per_atom": 3.3, "centre_eV": -4.55, "lower_mark_eV": -6.1, "upper_mark_eV": -2.4}}, "states_at_the_fermi_level_per_eV_per_atom": 0.26, "mean_states_per_eV_per_atom_in_ranges_from_the_fermi_level": {"−1.5 to 0 eV": 0.6, "−0.3 to 0 eV": 0.42, "0 to 0.3 eV": 0.31, "0 to 1.5 eV": 0.48}, "shares_at_the_fermi_level_percent": {"Cr 3d": 50, "Nb 4d": 25, "Ga 4p": 13, "C 2p": 7, "Ga 4s": 1, "the rest": 3}, "states_at_the_fermi_level_per_eV_per_atom_of_its_element": {"Nb 4d": 0.54, "Cr 3d": 0.36, "Ga 4s": 0.014, "Ga 4p": 0.13, "C 2p": 0.074}}, "structure": {"cell": {"a": 3.011, "c": 12.846}, "sites": [["Nb", "1a", 0, 0, 0], ["Cr", "1a", 0, 0, 0.3383], ["Cr", "1b", "1/3", "2/3", 0.4969], ["Cr", "1b", "1/3", "2/3", 0.8203], ["Ga", "1a", 0, 0, 0.6589], ["Ga", "1b", "1/3", "2/3", 0.174], ["C", "1c", "2/3", "1/3", 0.4175], ["C", "1c", "2/3", "1/3", 0.8942]], "relaxed_in": "r²SCAN", "starting_structure": "a calculated one from the Open Quantum Materials Database"}, "ground_state": {"method": "r²SCAN", "program": "our DFT code", "energy_above_hull_meV_per_atom": 37, "magnetic_order": "ferrimagnetic", "kind_of_order_is_decided_in_this_method": false}, "notes_on_the_results": {"notes": ["Part of Nb 4d lies far down, among the s bands, which pull its lower mark down to −7.8 eV, so that isn't given as a value.", "Part of Ga 4p lies far down, among the s bands, which pull its lower mark down to −7.8 eV, so that isn't given as a value.", "Within 1.5 eV of the Fermi level the density of states, per eV and atom and averaged over about 0.1 eV, is highest (1.08) at −1.45 eV. It stays above half of that from −2.78 to −1.27 eV, which reaches beyond those 1.5 eV. Within 1.5 eV of the Fermi level it is lowest (0.26) at the Fermi level.", "The remaining notes are on the crystal's structure and ground state.", "The magnetic order is undecided, since the lowest states are too close to rank with confidence."]}, "run_times": {"this_property": ["Our DFT code, r²SCAN single point with density of states (8 atoms, 588 k-points, 3,125-point k-mesh for the density of states, spin-polarised): 41 s on 16 vCPUs (AMD EPYC)."]}}